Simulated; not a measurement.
{"title": "H₂O(g) + H* → OH* + H₂(g), at a surface Al atom on AlN(11-20)", "sort": "exchange with a surface group", "process": "epitaxy on AlN from the vapour, or its doping, pretreatment or contamination", "equation": "H₂O(g) + H* → OH* + H₂(g)", "surface": "AlN(11-20): the unreconstructed a-plane. It is clean but for the reacting site. The site is two bonded surface atoms (Al and N), which each bear H. The step takes place at the first of those two atoms. In the equation, * marks a group on the surface.", "molecules": ["water"], "series": [{"series": "exchange with a surface group, as the reaction changes (crystal: AlN; face: (11-20); cover of the other sites: none; other atom's group: H; at a surface Al atom)", "what_changes": "the reaction", "here": "H₂O(g) + H* → OH* + H₂(g)"}, {"series": "exchange with a surface group, as the crystal changes (reaction: H₂O(g) + H* → OH* + H₂(g); face: (11-20); cover of the other sites: none; other atom's group: H)", "what_changes": "the crystal", "here": "AlN, at a surface Al atom"}, {"series": "exchange with a surface group, as the face changes (reaction: H₂O(g) + H* → OH* + H₂(g); crystal: AlN; cover of the other sites: none; other atom's group: H; at a surface Al atom)", "what_changes": "the face", "here": "(11-20)"}], "method": {"slab": "The slab has 5 atomic layers, and was built at the bulk's r²SCAN+rVV10 lattice constants. Its lowest layer is held, as is the underside's ending of H. The top's reconstruction and cover were chosen, and weren't tested against others. For this record DFT relaxed all but the 32 held atoms of the slab's 98 (Al₄₀N₄₀H₁₈), in a periodic cell of 10.75 by 9.95 Å at 90° (1.07 nm²) that is 22.5 Å high. Any DFT that went into making the slab beforehand, as for its lattice constants, was done in our DFT code, another plane-wave PAW code.", "dft": "Plane-wave PAW DFT in VASP 6.6.1, with a cutoff of 500 eV, a 2×2 mesh of k-points shifted from Γ by 0.5 and 0.5 of a step, Gaussian smearing of 0.02 eV and a dipole correction. Each gas is one molecule in a box, at the same cutoff. The PAW datasets are VASP's Al, H_GW, N_GW_new and O_GW_new, whose projectors are applied in real space on slabs. Structures were converged on r²SCAN+rVV10's own forces, to 0.03 eV/Å unless a doubt says otherwise, by our optimiser, in which a learned potential only chooses the next point. Each energy is then a single point from a fresh start, with its total moment held at a whole number. Where a closed shell on a slab had orbitals that polarise easily, or a narrow gap, a start with opposed moments was tried too, and a triplet if that won, if the gap was narrow or, in r²SCAN+rVV10, if one atom had filled and empty levels close together. A molecule with a small gap was tried at other total moments. Other methods began from r²SCAN+rVV10's moments, and on a slab kept an open shell's total. The lowest state is given, and that search can miss a lower one. The values in HSE06-D3(BJ), rev-vdW-DF2 and RPBE are such single points on r²SCAN+rVV10's structures, and not those methods' own minima or saddles. RPBE has no dispersion term, so can put a state that dispersion binds, as it does a large adsorbed molecule, far too high. Short launches in RPBE start each run, seed its spins, and print the charges of r²SCAN+rVV10's orbitals, which they then hold still. Their energies and forces, of which VASP can warn, aren't used.", "search": "Paths were searched with the potential PET-MAD (PET-MAD-S 1.6, learned from r²SCAN without spin), with D3(BJ) added. From 3 choices of reacting atoms it relaxed 100 poses with the bonds half made, tried to climb from 9 of them to saddles, and drove the bonds from 10 other starts, and found 4 paths, repeats included. A first search, which drew the gas to the group's own site, gave a higher path. This one drew it to the bare atoms beside that site. One of the lowest paths was then tried in DFT. Each saddle has a negative curvature in DFT, and was followed down on both sides. A lower path, or another reaction altogether, may exist. Any barrier between the gas and the path's start wasn't searched for in DFT.", "zero_point_terms": "They are harmonic, from the vibrations of 13 atoms at and around the reacting bonds, with all the others held. Each is for r²SCAN+rVV10's own states, and needn't suit a method whose value is between others. DFT's are from central differences of 0.03 Å, which soften the turning of an X–H, so that a free H₂'s or HF's reads up to about 200i cm⁻¹. "}, "known_errors": ["This sort of step hasn't been checked against measurements. Where 17 of our saddles' energies from the gas were set against experiments, mostly for small molecules on silicon and metals, r²SCAN+rVV10 was off by 0.38 eV on average (70% of their mean size), and too low in 16. On the same structures the error was 0.30 eV (55%) in rev-vdW-DF2, 0.28 eV (51%) in RPBE. These checks, and any counts of repeated searches, are from calculations in our DFT code, another code. On our DFT code's structures for 81 cases, VASP's barriers and energies differed from that code's by a mean 0.016 eV in r²SCAN+rVV10 (1.4% of their mean size), by 0.009 eV or less in HSE06-D3(BJ) and RPBE (under 1%), and by 0.031 eV in rev-vdW-DF2 (3%). In the 38 quickest of 64 cases that were repeated whole, r²SCAN+rVV10's values differed by a median 0.013 eV (1%). But three of those searches ended with another path or site, and had values up to fourfold, or 1.5 eV, apart.", "In 94 random steps of this kind, a second search with two to four times the tries found a path more than 0.1 eV lower, or one with no barrier, in 6, where barriers averaged 1.0 eV. Six slower ones hadn't ended, and neither search can find a mechanism that wasn't among its routes.", "In our DFT code, a finer k-mesh moved barriers and reaction energies by under 0.01 eV on average (under 1%), and by 0.17 eV at most.", "Energies are electronic ones, extrapolated to no smearing, with no zero-point, thermal or entropy terms and no spin–orbit coupling. They hold for this slab and coverage, and the slab's size wasn't varied for this case."], "doubts": ["Some of these results are doubtful; see the notes after them."], "reacting_bonds": {"site_and_mechanism": "the molecule's H atom bonds to the surface group's H atom, and the rest of the molecule stays on the surface", "bonds_to_form": ["H100–H97"], "bonds_to_break": ["O99–H100", "Al10–H97"], "pairs_that_the_search_drew_together": ["O99–Al6"]}, "outcome": "One saddle was found on the path. The path's largest rise is from the adsorbed complex to the products apart.", "values": [{"quantity": "barrier, for a part of the step", "definition": "The energy of the saddle less that of the adsorbed complex. The path itself starts 0.10 eV above the latter, and no barrier between those two was calculated.", "eV": {"r²SCAN+rVV10": 1.0, "HSE06-D3(BJ)": 1.1, "rev-vdW-DF2": 0.94, "RPBE": 0.87}, "agreement": "The slab's 3 methods with dispersion span 0.16 eV, or 16% of r²SCAN+rVV10's value.", "zero_point_term_to_add_eV": {"r²SCAN+rVV10": -0.13}}, {"quantity": "saddle's energy from the gas, for a part of the step", "definition": "The energy of the saddle less that of the reactants apart. It's negative where the saddle lies below the gas's level.", "eV": {"r²SCAN+rVV10": -1.14, "HSE06-D3(BJ)": -0.95, "rev-vdW-DF2": -1.03, "RPBE": -0.57}, "agreement": "The slab's 3 methods with dispersion agree on the sign, and span 0.19 eV, or 17% of r²SCAN+rVV10's value. RPBE, without dispersion, has the same sign as r²SCAN+rVV10.", "zero_point_term_to_add_eV": {"r²SCAN+rVV10": -0.01}}, {"quantity": "largest rise", "definition": "Each method's own largest rise from one state to a later one, between the reactants and the products, among the states that it calculated. In r²SCAN+rVV10 it's from the adsorbed complex to the products apart.", "eV": {"r²SCAN+rVV10": 1.47, "HSE06-D3(BJ)": 1.57, "rev-vdW-DF2": 1.33, "RPBE": 1.02}, "agreement": "The slab's 3 methods with dispersion span 0.24 eV, or 16% of r²SCAN+rVV10's value.", "zero_point_term_to_add_eV": {"r²SCAN+rVV10": -0.24}}, {"quantity": "adsorption energy", "definition": "The energy of the adsorbed complex less that of the reactants apart. It's negative where the gas binds, before it reacts. Only places near the reacting sites were searched.", "eV": {"r²SCAN+rVV10": -2.15, "HSE06-D3(BJ)": -2.05, "rev-vdW-DF2": -1.98, "RPBE": -1.44}, "agreement": "The slab's 3 methods with dispersion agree on the sign, and span 0.17 eV, or 8% of r²SCAN+rVV10's value. RPBE, without dispersion, has the same sign as r²SCAN+rVV10.", "zero_point_term_to_add_eV": {"r²SCAN+rVV10": 0.11}}, {"quantity": "reaction energy", "definition": "The energy of the products apart less that of the reactants apart. It's negative where the step releases energy. The surface after was relaxed from this path's end, and may not be in its lowest form.", "eV": {"r²SCAN+rVV10": -0.68, "HSE06-D3(BJ)": -0.49, "rev-vdW-DF2": -0.65, "RPBE": -0.43}, "agreement": "The slab's 3 methods with dispersion agree on the sign, and span 0.19 eV, or 28% of r²SCAN+rVV10's value. RPBE, without dispersion, has the same sign as r²SCAN+rVV10.", "zero_point_term_to_add_eV": {"r²SCAN+rVV10": -0.12}}, {"quantity": "reaction energy to the lowest product found", "definition": "The same equation's energy, to the lowest product of a separate search over sites and conformers, which a learned potential proposed and DFT relaxed. This case's series take this value. In it Al10 is bonded to N12, N24 and N7; Al13 is bonded to O99, N15, N12 and N27; O99 is bonded to H101 and Al13.", "eV": {"r²SCAN+rVV10": -1.44, "HSE06-D3(BJ)": -1.25, "rev-vdW-DF2": -1.39, "RPBE": -1.1}, "agreement": "The slab's 3 methods with dispersion agree on the sign, and span 0.19 eV, or 13% of r²SCAN+rVV10's value. RPBE, without dispersion, has the same sign as r²SCAN+rVV10."}, {"quantity": "reaction energy before anything leaves", "definition": "The energy of the path's end less that of the reactants apart.", "eV": {"r²SCAN+rVV10": -1.13, "HSE06-D3(BJ)": -0.95, "rev-vdW-DF2": -1.01, "RPBE": -0.56}, "agreement": "The slab's 3 methods with dispersion agree on the sign, and span 0.18 eV, or 16% of r²SCAN+rVV10's value. RPBE, without dispersion, has the same sign as r²SCAN+rVV10.", "zero_point_term_to_add_eV": {"r²SCAN+rVV10": 0.0}}, {"quantity": "desorption energy of what leaves", "definition": "The energy of the products apart less that of the path's end. It includes the surface's relaxation afterwards, and no barrier to it was searched for.", "eV": {"r²SCAN+rVV10": 0.44, "HSE06-D3(BJ)": 0.46, "rev-vdW-DF2": 0.37, "RPBE": 0.14}, "agreement": "The slab's 3 methods with dispersion agree on the sign, and span 0.09 eV, or 20% of r²SCAN+rVV10's value. RPBE, without dispersion, has the same sign as r²SCAN+rVV10.", "zero_point_term_to_add_eV": {"r²SCAN+rVV10": -0.13}}], "notes": ["Where two minima follow each other on the path, the saddle between them wasn't located. They can differ in conformation or in bonding.", "No rate is given, since the barrier or the vibrations that were calculated don't support one.", "HSE06-D3(BJ)'s exact exchange is on VASP's coarser grid (PRECFOCK = Fast). "], "states": {"about": "All of these are r²SCAN+rVV10's, unless a key names another method. An atom's number is its place in the cell, and a bonded neighbour is any atom within about 1.3 times the sum of the covalent radii, which at a saddle can be a mere contact. Energies count from the surface before the step, with any arriving gas far away. An imaginary wavenumber is from DFT's curvature along a direction that the optimiser's model gave, so its size is roughly a lower limit. Stiff vibrations are the harmonic ones above 1300 cm⁻¹, of the atoms around the reacting bonds alone. A slab's gap and edges are those of the whole thin slab at its k-points, surface states and underside included, so they aren't the material's own. Those points omit Γ, so they can overstate even the slab's gap, and serve only to compare states. Where a molecule has no bound empty level, its LUMO is a state of its box. The dipole is the whole cell's, and is positive where its positive end is on top. Bader's charges are from VASP's smooth valence density, in basins that critic2 found, and in tests lay up to 0.23 e from those of our DFT code (about 6% of Si's, and 10% of H's). ", "in_order": [{"state": "the surface before the step", "is": "a minimum", "lengths_Å": {"Al10–H97": 1.59}, "stiff_vibrations_per_cm": [1890, 3439], "bonded_neighbours_Å": {"Al6": "N8 1.78, N3 1.80, N20 1.85", "Al10": "H97 1.59, N12 1.83, N24 1.93, N7 2.00", "H97": "Al10 1.59"}, "bader_charges_e": {"Al6": 2.35, "Al10": 2.35, "H97": -0.74}, "gap_eV": {"r²SCAN+rVV10": 3.43, "HSE06-D3(BJ)": 4.17}, "band_edges_from_the_vacuum_eV": {"r²SCAN+rVV10": {"highest_filled": -5.75, "lowest_empty": -2.32}, "HSE06-D3(BJ)": {"highest_filled": -6.23, "lowest_empty": -2.06}}, "dipole_e_Å": 0.68}, {"state": "the arriving gas", "is": "a molecule of H₂O", "lengths_Å": {"O99–H100": 0.96}, "stiff_vibrations_per_cm": [1631, 3777, 3881], "bonded_neighbours_Å": {"O99": "H101 0.96, H100 0.96", "H100": "O99 0.96"}, "bader_charges_e": {"O99": -1.24, "H100": 0.61}, "homo_lumo_gap_eV": {"r²SCAN+rVV10": 7.2, "HSE06-D3(BJ)": 7.96}}, {"state": "the adsorbed complex", "is": "a minimum off the path, the lowest that was found with the gas whole, which may lie at another site", "energy_eV": -2.15, "lengths_Å": {"O99–H100": 1.01, "O99–Al14": 1.89, "H101–Al14": 2.34}, "stiff_vibrations_per_cm": [1653, 1865, 3021, 3172, 3438], "bonded_neighbours_Å": {"Al14": "N16 1.81, N11 1.84, N28 1.92, O99 1.89", "O99": "H101 1.00, H100 1.01, Al14 1.89", "H100": "O99 1.01", "H101": "O99 1.00"}, "bader_charges_e": {"Al14": 2.42, "O99": -1.43, "H100": 0.67, "H101": 0.68, "sum over the atoms from the gas": -0.09}, "gap_eV": {"r²SCAN+rVV10": 3.66, "HSE06-D3(BJ)": 4.41}, "dipole_e_Å": 0.73, "other_bonds_since_the_reactants": "Al14–O99 formed"}, {"state": "the path's start", "is": "a minimum", "energy_eV": -2.05, "lengths_Å": {"H100–H97": 1.91, "O99–H100": 0.98, "Al10–H97": 1.61, "O99–Al6": 1.89}}, {"state": "the saddle", "is": "a saddle", "energy_eV": -1.14, "lengths_Å": {"H100–H97": 0.79, "O99–H100": 2.06, "Al10–H97": 1.93, "O99–Al6": 1.75}, "angles_deg": {"O99–H100–H97": 153, "Al10–H97–H100": 102}, "stiff_vibrations_per_cm": [3443, 3651, 3856], "bonded_neighbours_Å": {"Al6": "O99 1.75, N8 1.83, N3 1.87, N20 1.98", "Al10": "N12 1.79, N24 1.83, N7 1.91, H97 1.93", "H97": "H100 0.79, Al10 1.93", "O99": "H101 0.96, Al6 1.75", "H100": "H97 0.79"}, "bader_charges_e": {"Al6": 2.43, "Al10": 2.38, "H97": -0.3, "O99": -1.44, "H100": 0.26}, "gap_eV": {"r²SCAN+rVV10": 3.2, "HSE06-D3(BJ)": 3.93}, "dipole_e_Å": 0.78}, {"state": "intermediate 1", "is": "a minimum", "energy_eV": -1.15, "lengths_Å": {"H100–H97": 0.78, "O99–H100": 2.55, "Al10–H97": 1.97, "O99–Al6": 1.74}}, {"state": "the path's end", "is": "a minimum", "energy_eV": -1.13, "lengths_Å": {"H100–H97": 0.78, "O99–H100": 2.95, "Al10–H97": 2.09, "O99–Al6": 1.73}, "stiff_vibrations_per_cm": [3445, 3734, 3837], "bonded_neighbours_Å": {"Al6": "O99 1.73, N8 1.85, N3 1.87, N20 1.99", "Al10": "N12 1.78, N24 1.83, N7 1.91, H100 1.96", "H97": "H100 0.78", "O99": "H101 0.96, Al6 1.73", "H100": "H97 0.78, Al10 1.96"}, "bader_charges_e": {"Al6": 2.43, "Al10": 2.39, "H97": 0.15, "O99": -1.48, "H100": -0.19}, "gap_eV": {"r²SCAN+rVV10": 3.36, "HSE06-D3(BJ)": 4.1}, "dipole_e_Å": 0.71, "other_bonds_since_the_reactants": "Al10–H100 formed"}, {"state": "the surface after the step", "is": "a minimum", "lengths_Å": {"O99–Al6": 1.73}, "stiff_vibrations_per_cm": [3449, 3824], "bonded_neighbours_Å": {"Al6": "O99 1.73, N8 1.84, N3 1.88, N20 2.00", "Al10": "N12 1.77, N24 1.81, N7 1.88", "O99": "H101 0.96, Al6 1.73"}, "bader_charges_e": {"Al6": 2.43, "Al10": 2.35, "O99": -1.48}, "gap_eV": {"r²SCAN+rVV10": 3.12, "HSE06-D3(BJ)": 3.84}, "band_edges_from_the_vacuum_eV": {"r²SCAN+rVV10": {"highest_filled": -5.81, "lowest_empty": -2.69}, "HSE06-D3(BJ)": {"highest_filled": -6.31, "lowest_empty": -2.47}}, "dipole_e_Å": 0.6}, {"state": "the leaving gas", "is": "a molecule of H₂", "lengths_Å": {"H100–H97": 0.74}, "stiff_vibrations_per_cm": [4379], "bonded_neighbours_Å": {"H97": "H100 0.74", "H100": "H97 0.74"}, "bader_charges_e": {"H97": 0.03, "H100": -0.03}, "homo_lumo_gap_eV": {"r²SCAN+rVV10": 10.86, "HSE06-D3(BJ)": 11.46}}]}, "structures": {"about": "Positions in Å of the reacting groups and the atoms that hold them, with the vacuum along +z. The slab is periodic in its plane, so two bonded atoms may be printed a cell apart. The minima and saddles are r²SCAN+rVV10's.", "the path's start": "N3 11.60 1.90 13.50; Al6 9.88 2.57 13.49; N7 4.51 4.34 13.51; N8 9.87 4.39 13.45; Al10 6.36 5.06 13.61; N12 6.25 6.87 13.47; N20 8.96 1.90 11.95; N24 7.14 4.38 11.99; H97 6.97 4.48 14.98; O99 8.58 2.30 14.84; H100 8.39 3.21 15.17; H101 7.66 2.06 14.42", "the saddle": "N3 11.61 1.91 13.49; Al6 9.87 2.58 13.62; N7 4.50 4.34 13.51; N8 9.85 4.41 13.44; Al10 6.27 5.04 13.42; N12 6.25 6.82 13.49; N20 8.97 1.91 11.98; N24 7.15 4.37 11.96; H97 7.09 4.46 15.07; O99 8.87 2.31 15.03; H100 7.45 3.79 14.84; H101 8.58 1.42 15.23", "the path's end": "N3 11.63 1.92 13.47; Al6 9.87 2.53 13.63; N7 4.50 4.34 13.52; N8 9.80 4.38 13.48; Al10 6.26 5.06 13.40; N12 6.25 6.84 13.49; N20 8.97 1.91 11.98; N24 7.14 4.38 11.95; H97 7.86 4.41 14.59; O99 9.03 2.03 15.06; H100 7.17 4.31 14.96; H101 9.05 1.08 15.22"}, "notes_on_the_results": {"doubts": ["Al10–H97 parted between intermediate 1 and the path's end, where no saddle was located, so the saddles given are those of other parts of the step.", "In the adsorbed complex, from which the barrier counts, the gas is bonded to Al14 and not to the reacting site. It binds there by 2.15 eV in r²SCAN+rVV10, so much of that value may be its release, and not the reaction's own barrier.", "This path's product lies 0.8 eV above the lowest that was found in r²SCAN+rVV10, so the rise to it is this path's alone, and the step's may be far lower.", "In its lowest product the fragment is on a neighbouring Al atom, and the group's own site is bare, so the reaction energy includes any difference between those sites."]}, "run_times": ["relaxations with the learned potential PET-MAD and D3(BJ) (98 atoms): 45 s on 8 vCPUs (AMD EPYC).", "search for the step's paths with the learned potential PET-MAD and D3(BJ), 3 runs (101 atoms): 1,513 to 4,142 s each on 16 vCPUs (AMD EPYC, Intel Xeon).", "r²SCAN+rVV10 relaxation in VASP, with the learned potential PET-MAD choosing the steps, 16 runs (98 to 101 atoms): 238 to 552 s each on 32 vCPUs (AMD EPYC, Intel Xeon).", "r²SCAN+rVV10 single point in VASP, after a rough start in RPBE, 25 runs (98 to 101 atoms): 208 to 478 s each on 32 vCPUs (AMD EPYC, Intel Xeon).", "r²SCAN+rVV10 relaxation of a molecule in VASP, with the learned potential PET-MAD choosing the steps, 4 runs (2 to 3 atoms): 64 to 133 s each on 8 vCPUs (AMD EPYC, Intel Xeon).", "r²SCAN+rVV10 single point of a molecule in VASP, after a rough start in RPBE, 4 runs (2 to 3 atoms): 72 to 155 s each on 8 vCPUs (AMD EPYC, Intel Xeon).", "r²SCAN+rVV10 search for saddles and their ends in VASP, with the learned potential PET-MAD choosing the steps, 3 runs (101 atoms): 6,113 to 15,277 s each on 32 vCPUs (AMD EPYC, Intel Xeon).", "rev-vdW-DF2 single point of a molecule in VASP, after a rough start in RPBE, 4 runs (2 to 3 atoms): 24 to 42 s each on 8 vCPUs (AMD EPYC, Intel Xeon).", "RPBE single point of a molecule in VASP, after a rough start in RPBE, 4 runs (2 to 3 atoms): 18 to 24 s each on 8 vCPUs (AMD EPYC, Intel Xeon).", "HSE06-D3(BJ) single point of a molecule in VASP, after a rough start in RPBE, 4 runs (2 to 3 atoms): 22 to 37 s each on 8 vCPUs (AMD EPYC, Intel Xeon).", "rev-vdW-DF2 single point in VASP, after a rough start in RPBE, 15 runs (98 to 101 atoms): 136 to 457 s each on 16 vCPUs (AMD EPYC, Intel Xeon).", "RPBE single point in VASP, after a rough start in RPBE, 15 runs (98 to 101 atoms): 131 to 243 s each on 16 vCPUs (AMD EPYC, Intel Xeon).", "HSE06-D3(BJ) single point in VASP, after a rough start in RPBE, 15 runs (98 to 101 atoms): 698 to 2,489 s each on 32 vCPUs (AMD EPYC, Intel Xeon).", "r²SCAN+rVV10 force constants by finite differences in VASP, 14 runs (98 to 101 atoms): 2,642 to 8,127 s each on 32 vCPUs (AMD EPYC).", "r²SCAN+rVV10 force constants by finite differences in VASP, 4 runs (2 to 3 atoms): 189 to 594 s each on 8 vCPUs (AMD EPYC, Intel Xeon).", "search for the lowest product with the learned potential PET-MAD and D3(BJ) (101 atoms): 353 s on 16 vCPUs (AMD EPYC)."]}